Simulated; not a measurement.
{"fragment": "NH2", "formula": "H2N", "covered_by": "acac*, 5 in the cell, or 3.1 a nm²", "abbreviations": {"acac": "acetylacetonate, C5H7O2"}, "face": "Ir(111)", "about": "Part of a network of reactions for the thermal atomic layer deposition of Ir on itself. The slab was cut from the crystal at rev-vdW-DF2's lattice (a = 3.859 Å), and is 11.1 Å thick, with its lowest 67% of atoms held. In rev-vdW-DF2's tests of this slab with Cl, CO and an adatom, a finer k-mesh than the energies' moved an energy of adsorption by up to 0.02 eV (1.0%), a wider cell (where the site was the same) by 0.05 eV (2.3%), and more held layers by 0.06 eV (2.9%), where the percentages are of those energies' mean size.", "method": "Plane-wave PAW DFT in our DFT code. rev-vdW-DF2 made the structures and vibrations, from starts that learned potentials proposed, and r²SCAN+rVV10, optB88-vdW and RPBE are single points on those structures. optB88-vdW is close kin to rev-vdW-DF2, so their agreement shows little. RPBE has no dispersion, so it binds large fragments too weakly, to the slab and to each other. A star marks what is adsorbed. Energies are electronic, with no zero-point energy unless they say so. PET-MAD ran with D3 dispersion. The slab is Ir150, with its lowest 100 atoms held, in a cell of 1.61 nm² by 30 Å, with a dipole correction. Its k-mesh is 2×2 shifted for structures and 3×3 shifted for energies, which are extrapolated from a Gaussian smearing of 0.2 eV. Each energy had a search for lower electronic states. rev-vdW-DF2's also tested for a magnet, and the other methods have spin only where it found one. In a bond or a structure the slab's atoms are marked (s) and the layer's (l), and z is from the slab's highest atom under the layer alone. Atoms count as bonded within 1.22 times the sum of their covalent radii plus 0.1 Å, and hollows of different stacking aren't told apart. Wavenumbers are with the slab held still, so by the reduced mass the stretch of a bond to one of its atoms is too low, by up to about half where that atom is much the lighter. The layer is held still too, so the stretch of a heavy atom's bond to one of its light atoms can be several times too low. The layer's copies are spectators, and whatever the equation names is added to them. Every structure has that same count, which stay whole on the slab but are arranged anew, and its energy is taken against the layer alone, as its own search arranged it, which needn't be the lowest way. What is added can squeeze the spectators into the rest of a small cell, which can cost more than on a wide face at this coverage. Only a metal atom that is added, bare or in a complex, may bond to spectators, and not if one of its ligands is their like. Any other bond to one counts as another species, and so as another step. Whether such a layer would form, or last at a process's temperature, isn't tested here.", "the_layer_alone_in_rev-vdW-DF2": {"copies_by_their_bonds": {"C to 1 Ir; O to 1 Ir (×2)": 3, "C to 1 Ir (×2); O to 1 Ir (×2)": 2}}, "known_errors": ["Against 9 binding energies of H, O and small molecules on Ru, Rh and Ir, derived from measurements, the mean absolute error was 0.33 eV (29% of the mean size) in rev-vdW-DF2, 0.49 (43%) in r²SCAN+rVV10, 0.33 (29%) in optB88-vdW and 0.29 (25%) in RPBE. In rev-vdW-DF2, all of them were too strong. RPBE's error is mostly that of NH₃ and two alkanes, which it binds too weakly or not at all. In rev-vdW-DF2, 7 differences between them of over 0.2 eV (0.61 on average) were 25% off, and 100% had the right sign. So rev-vdW-DF2 missed our pass mark (0.2 eV and 25%, with differences under 50% off and 85% right in sign). Trends between faces are barely tested. No measured case had a halogen, a precursor or a large ligand, or was on Mo or a compound.", "That check is of clean faces. Among spectators only two values were checked, water's binding among O on Ru and CO's barrier to burning among O on Rh (with 0.44 of a layer, against the measured 0.5), and the mean absolute error was 0.18 eV (20% of the mean size) in rev-vdW-DF2, 0.33 (37%) in r²SCAN+rVV10, 0.18 (21%) in optB88-vdW and 0.27 (30%) in RPBE. These are too few for a pass.", "A lower arrangement may exist. A fragment that is no step's reactant has seldom had such a start.", "Of 161 random states and tops on covered faces, a search twice as long from another seed found one lower by over 0.1 eV for 29 (18%), by 1.12 eV at most, and only a higher one for 25. It found one for 1 of the 2 that had none.", "In 14 random cases with no spin in the narrower cells, VASP's r²SCAN+rVV10 gave the saddles' heights over their two ends within 0.008 eV of this program's on average (1.0% of their mean size), and 0.04 eV at worst."], "search": "The learned potential PET-MAD relaxed 56 starts, and then 32 changes to the lowest. Some were set aside, as a spectator broke up (6 starts); it bonded to a spectator (5 starts). Another learned potential relaxed the lowest again. DFT relaxed 4 of the proposed structures.", "reaction": "NH3(g) → NH2* + 0.5 H2(g)", "its_energy_eV": {"covered": {"rev-vdW-DF2": 0.27, "r²SCAN+rVV10": 0.14, "optB88-vdW": 0.23, "RPBE": 1.0, "range": "0.86 eV, 210% of their mean size (0.13 eV without RPBE)", "signs": "agree"}, "clean": {"rev-vdW-DF2": -0.5, "r²SCAN+rVV10": -0.61, "optB88-vdW": -0.47, "RPBE": 0.08}}, "rise_from_the_clean_face_eV": {"rev-vdW-DF2": 0.77, "r²SCAN+rVV10": 0.75, "optB88-vdW": 0.7, "RPBE": 0.92, "range": "0.22 eV, 28% of their mean size (0.07 eV without RPBE)", "signs": "agree"}, "in_rev-vdW-DF2": {"bonded": "N to 2 Ir", "bonded_on_the_clean_face": "N to 2 Ir", "bonds_to_the_slab_Å": {"N1–Ir(s)": [2.08, 2.11]}, "own_bonds_Å": {"N1–H2": 1.02, "N1–H3": 1.02}, "bader_charge_e": -0.24, "bader_charges_e": {"N1": -0.97, "H2": 0.36, "H3": 0.37}, "work_function_eV": {"the_layer_alone": 3.4, "with_it": 3.15}, "wavenumbers_cm-1": "220 344 515 704 755 772 1456 3301 3414", "to_the_nearest_spectators_Å": ["H2–H(l) 2.13", "H3–H(l) 2.70", "N1–C(l) 3.03"], "structure_Å": "N1 0.00 0.00 1.51; H2 -0.72 0.43 2.10; H3 0.75 -0.41 2.08; Ir(s) -0.68 -1.17 -0.11; Ir(s) 0.68 1.09 -0.13; H(l) -0.76 2.38 2.95; H(l) 3.32 -0.13 2.85; C(l) -0.81 -1.97 3.67"}, "notes": ["Some of the clean face's values are from a cell of another width."], "run_times": ["a search for a fragment's layers with the learned potential PET-MAD (276 atoms): 7,503 s on 16 vCPUs (AMD EPYC).", "anneals by molecular dynamics, and relaxations with a learned potential, and not DFT (220 atoms): 168 s on one shared H100.", "relaxations with a learned potential, and not DFT, 2 runs (220 to 223 atoms): 3 to 5 s each on one shared H100.", "rev-vdW-DF2 relaxation of a slab in our DFT code, 9 runs (220 to 223 atoms): 299 to 1,259 s each on 16 vCPUs (AMD EPYC, Intel Xeon).", "a run of our DFT code that needed more memory (220 atoms): 724 s on 32 vCPUs (AMD EPYC).", "rev-vdW-DF2 single point on a slab in our DFT code, with a search for lower electronic states (220 atoms): 925 s on 60 vCPUs (Intel Xeon).", "a search for a fragment's poses with the learned potential PET-MAD (153 atoms): 178 s on 16 vCPUs (AMD EPYC).", "a search for a fragment's poses among spectators with the learned potential PET-MAD (223 atoms): 1,337 s on 16 vCPUs (AMD EPYC).", "rev-vdW-DF2 single point on a slab in our DFT code, with a search for lower electronic states, 3 runs (220 to 223 atoms): 790 to 3,268 s each on 32 vCPUs (AMD EPYC, Intel Xeon).", "r²SCAN+rVV10 single point on a slab in our DFT code, with a search for lower electronic states, 3 runs (220 to 223 atoms): 468 to 798 s each on 32 vCPUs (AMD EPYC, Intel Xeon).", "optB88-vdW single point on a slab in our DFT code, with a search for lower electronic states, 3 runs (220 to 223 atoms): 193 to 284 s each on 32 vCPUs (Intel Xeon).", "RPBE single point on a slab in our DFT code, with a search for lower electronic states, 3 runs (220 to 223 atoms): 107 to 128 s each on 32 vCPUs (AMD EPYC).", "rev-vdW-DF2 single point on a slab in our DFT code, with a search for lower electronic states, 2 runs (220 atoms): 160 to 176 s each on 16 vCPUs (AMD EPYC, Intel Xeon).", "rev-vdW-DF2 force constants of an adsorbate by finite differences in our DFT code (223 atoms): 1,204 s on 16 vCPUs (AMD EPYC)."]}